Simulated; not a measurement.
{"formula": "K6Te2Se", "space_group": "Immm", "property": "effective masses", "method": {"name": "r²SCAN+rVV10 without spin–orbit coupling or phonons, as the bare bands' conductivity masses, averaged over each edge's carriers at 300 K", "program": "The DFT code and BoltzTraP2 26.3.1", "known_error": "We have no test on bands as narrow as its holes', whose masses depend strongly on the functional, and whose real carriers often hop as small polarons, while in our tests the electrons' masses of 12 semiconductors were 8% off HSE06's."}, "notes": ["A carrier's mass is the harmonic mean over directions.", "The distance to the next band is the least at one k-point, among the states within 0.1 eV of the edge.", "Spin–orbit coupling on its heavy atoms can change the masses markedly.", "Coordinates of k are in the reciprocal axes of the conventional cell.", "The remaining notes are on the crystal's structure and ground state.", "The gap in r²SCAN+rVV10 is typically 20 to 30% too narrow, by our tests.", "With spin–orbit coupling a gap in r²SCAN+rVV10 is usually too narrow, so it needn't be nearer the real one than the gap without."], "caution": "Some of these results are doubtful; see the notes after them.", "values": {"electron_mass_mₑ": 0.33, "electron_masses_by_direction_mₑ": {"along b": 0.32, "along c": 0.33, "along a": 0.33}, "electron_density_of_states_mass_mₑ": 0.32, "effective_density_of_conduction_states_at_300_K_per_cm3": 4.5e+18, "conduction_bottom_at": "Γ", "distance_to_the_next_conduction_band_eV": 0.99, "hole_mass_mₑ": 15, "hole_masses_by_direction_mₑ": {"along a": 7.7, "along c": 25, "along b": 37}, "hole_density_of_states_mass_mₑ": 22, "effective_density_of_valence_states_at_300_K_per_cm3": 2.6e+21, "valence_top_at": "Γ", "distance_to_the_next_valence_band_eV": 0.0}, "structure": {"cell": {"a": 5.625, "b": 7.97, "c": 16.844}, "sites": [["K", "4g", 0, 0.2646, 0], ["K", "8l", 0, 0.2427, 0.3389], ["Te", "4i", 0, 0, 0.1654], ["Se", "2c", 0.5, 0.5, 0]], "relaxed_in": "r²SCAN+rVV10", "starting_structure": "a calculated one from the Alexandria database"}, "ground_state": {"method": "r²SCAN+rVV10", "program": "dft", "energy_above_hull_meV_per_atom": 6, "magnetic_order": "none"}, "notes_on_the_results": {"notes": ["With spin–orbit coupling the valence top is at a point near k = (0, 0.37, 0.96), so the holes' masses may differ from these."]}, "run_times": {"this_property": ["r²SCAN+rVV10 single point with band energies, 2 runs (9 atoms, 24 k-points): 7 s (bands at 1 k-point) and 17 s (bands at 31 k-points) on 4 vCPUs (Intel Xeon).", "r²SCAN+rVV10 single point with band energies, 5 runs (9 atoms, 24 k-points): from 10 s (bands at 67 k-points) to 20 s (bands at 193 k-points) on 16 vCPUs (Intel Xeon), summing to 80 s.", "BoltzTraP2, band interpolation and Boltzmann transport (9 atoms, 9 bands, 513 irreducible k-points): 18 s on 4 vCPUs (AMD EPYC).", "Together these used 24 vCPU-minutes."]}}